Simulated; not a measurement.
{"formula": "CaCo5Si3", "space_group": "Cmcm", "property": "magnetic ground state among collinear orders", "method": {"name": "r²SCAN", "program": "dft", "known_error": "On metals of V to Ni other than oxides and halides in our tests, it told rightly whether a magnet has a net moment or is an antiferromagnet in 82 of 96, made strong magnets' net moments 14% too large on average, and gave moments to 13 of 22 that have no magnetic order. Its competing phases and elements may have used any of our builds. Put on one zero, their energies agreed within 0.13 meV per atom in nine of ten, but about one magnetic run in fifty ended in another state."}, "notes": ["The moments are spins alone, and a site's is that within a sphere whose radius is about 0.4 of its atom's shortest bond.", "A label such as Co1 counts that element's sites, in the structure's order.", "The polarisation is averaged over about 0.1 eV.", "Moments that are too large can reverse the polarisation's sign, as they do in iron.", "r²SCAN puts the magnetic metals Cr, Fe and Co too low in energy beside many of their compounds, so one that has been made can seem unstable, most of all where that element is among its competing phases.", "In our tests r²SCAN made most magnetic metals' net moments too large, a few by over half. A weak moment can be several times too large, and even a large one may not be real."], "caution": "Some of these results are doubtful; see the notes after them.", "values": {"magnetic_order": "ferromagnetic", "kind_of_order_is_decided_in_this_method": true, "net_moment_μB_per_formula_unit": 4.96, "magnetisation_T": 0.47, "site_moments_μB": {"Co1": 1.88, "Co2": 0.55, "Co3": 1.24, "Si1": -0.04, "Si2": -0.03}, "spin_polarisation_at_fermi_level_percent": 11, "list_of_orders": [{"order": "parallel spins", "energy_meV_per_magnetic_atom": -3.9}, {"order": "spins opposed in none of the Co3–Co3 pairs at 2.35 Å, none of the Co1–Co3 pairs at 2.45 Å, all of the Co2–Co2 pairs at 2.71 Å and all of the Co2–Co3 pairs at 3.92 Å", "energy_meV_per_magnetic_atom": 1.0}, {"order": "spins opposed in none of the Co3–Co3 pairs at 2.35 Å, half of the Co1–Co3 pairs at 2.45 Å, half of the Co2–Co2 pairs at 2.71 Å and all of the Co2–Co3 pairs at 3.92 Å", "energy_meV_per_magnetic_atom": 12.2}, {"order": "spins opposed in all of the Co3–Co3 pairs at 2.35 Å, none of the Co1–Co3 pairs at 2.45 Å, none of the Co2–Co2 pairs at 2.71 Å and none of the Co2–Co3 pairs at 3.92 Å", "energy_meV_per_magnetic_atom": 45}]}, "structure": {"cell": {"a": 3.826, "b": 12.139, "c": 10.616}, "sites": [["Ca", "4c", 0, 0.1908, 0.25], ["Co", "4a", 0, 0, 0], ["Co", "8f", 0, 0.1867, 0.5581], ["Co", "8f", 0, 0.4627, 0.1398], ["Si", "4c", 0, 0.9026, 0.25], ["Si", "8f", 0, 0.3667, 0.5426]], "relaxed_in": "r²SCAN", "starting_structure": "a calculated one from the Alexandria database"}, "ground_state": {"method": "r²SCAN", "program": "dft", "energy_above_hull_meV_per_atom": 56}, "notes_on_the_results": {"notes": ["By their coarse meshes of k-points, the list's energies can be several meV off.", "This is the lowest state found from 28 collinear starts. The list's distances and energies, per Co, are from rougher runs with fewer k-points, on the structure relaxed from parallel spins. With the two compared states relaxed and with the full k-points, the best other state lies 5.4 meV per Co higher. The list leaves out further states, from +18.8 up."]}}